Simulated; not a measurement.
{"formula": "YAlO3", "space_group": "Pnma", "property": "Seebeck coefficient against doping and temperature", "of": {"carriers": "holes"}, "method": {"name": "Boltzmann equation at a constant relaxation time, on HSE06's bands with spin–orbit coupling, as our own script fitted them to its levels and r²SCAN's", "program": "The DFT code and BoltzTraP2 26.3.1", "known_error": "In our only tests with gaps over 1 eV in r²SCAN, on three oxides and TiCoSb, whose gaps reach 2.2 eV, it fell short of all 14 measured coefficients, typically by a third."}, "notes": ["BoltzTraP2 interpolated the bands from 120 k-points that symmetry leaves distinct, and misses further points near the edges by about 2 meV.", "Each mass is that of one parabolic band with as many holes and the same conductivity or Seebeck coefficient.", "The values without an axis are for grains of all orientations side by side.", "While one sign of carrier conducts, the coefficient depends on how the relaxation time changes with energy, and not on its length. The second set of values has scattering in proportion to the density of states, which in doped crystals missed measurements by more, nearly always falling short, and sometimes had the wrong sign.", "Doping only moves the Fermi level in the static crystal's bands, which is crude at 10²¹ per cm³. Phonon drag and polarons are left out, and whether the crystal can be so doped or so heated isn't calculated.", "The remaining notes are on the crystal's structure and ground state.", "The gap in r²SCAN is typically 20 to 30% too narrow, by our tests."], "caution": "Some of these results are doubtful; see the notes after them.", "values": {"net_doping_per_cm3": [1e+18, 1e+19, 1e+20, 1e+21], "seebeck_coefficient_microvolt_per_K": {"300 K": [638, 442, 260, 130], "600 K": [781, 583, 388, 207], "900 K": [843, 645, 447, 255]}, "seebeck_coefficient_with_scattering_by_density_of_states_microvolt_per_K": {"300 K": [518, 322, 147, 32], "600 K": [660, 462, 268, 99], "900 K": [741, 542, 346, 159]}, "seebeck_coefficient_by_axis_microvolt_per_K": {"a": {"300 K": [650, 453, 266, 121], "600 K": [777, 579, 383, 200], "900 K": [839, 641, 443, 250]}, "b": {"300 K": [621, 425, 247, 131], "600 K": [778, 580, 385, 207], "900 K": [840, 642, 444, 251]}, "c": {"300 K": [653, 456, 273, 146], "600 K": [796, 598, 402, 218], "900 K": [857, 658, 461, 267]}}, "conductivity_over_relaxation_time_1e18_per_ohm_m_s": {"300 K": [0.013, 0.13, 1.2, 10], "600 K": [0.0086, 0.086, 0.85, 7.6], "900 K": [0.006, 0.06, 0.59, 5.5]}, "conductivity_over_relaxation_time_by_axis_1e18_per_ohm_m_s": {"a": {"300 K": [0.015, 0.15, 1.5, 13], "600 K": [0.011, 0.11, 1.0, 9.3], "900 K": [0.0072, 0.072, 0.72, 6.6]}, "b": {"300 K": [0.015, 0.15, 1.4, 11], "600 K": [0.0097, 0.097, 0.95, 8.4], "900 K": [0.0066, 0.066, 0.66, 6.1]}, "c": {"300 K": [0.007, 0.07, 0.69, 6.5], "600 K": [0.0054, 0.054, 0.54, 5.0], "900 K": [0.004, 0.04, 0.4, 3.8]}}, "fermi_level_below_the_valence_band_top_eV": {"300 K": [-0.12, -0.06, 0.01, 0.1], "600 K": [-0.32, -0.2, -0.08, 0.05], "900 K": [-0.56, -0.38, -0.21, -0.02]}, "conductivity_mass_in_electron_masses": {"300 K": [2.2, 2.2, 2.3, 2.7], "600 K": [3.3, 3.3, 3.3, 3.7], "900 K": [4.7, 4.7, 4.8, 5.1]}, "seebeck_mass_in_electron_masses": {"300 K": [3.1, 3.1, 3.4, 5.0], "600 K": [4.7, 4.7, 4.7, 5.1], "900 K": [5.0, 5.0, 5.0, 5.1]}, "highest_power_factor_over_relaxation_time_1e10_W_per_m_K2_s": {"300 K": 17, "600 K": 32, "900 K": 36}, "doping_at_that_power_factor_per_cm3": {"300 K": 1e+21, "600 K": 1e+21, "900 K": 1e+21}, "seebeck_coefficient_at_that_power_factor_microvolt_per_K": {"300 K": 130, "600 K": 207, "900 K": 255}, "gap_of_these_bands_eV": 7.34}, "structure": {"cell": {"a": 5.326, "b": 7.378, "c": 5.18}, "sites": [["Y", "4c", 0.0528, 0.25, 0.4879], ["Al", "4a", 0, 0, 0], ["O", "4c", 0.4783, 0.25, 0.584], ["O", "8d", 0.2066, 0.5443, 0.7063]], "relaxed_in": "r²SCAN", "starting_structure": "a calculated one from the Materials Project"}, "ground_state": {"method": "r²SCAN", "program": "dft", "energy_above_hull_meV_per_atom": 0, "magnetic_order": "none"}, "notes_on_the_results": {"notes": ["The bands are r²SCAN's, corrected by a fit to HSE06's own levels at 40 k-points. Near the edges the fit misses a point that is left out of it by about 4 meV, on average.", "The bands have a gap of 7.34 eV, against a gap of 6.25 eV in r²SCAN with spin–orbit coupling.", "Within 0.3 eV of their top, the valence bands have maxima at Γ (one valley), at Γ (one valley, 0.04 eV lower), at the zone-boundary point k = (0.5, 0, 0.5) (one valley, 0.12 eV lower), at the zone-boundary point k = (0.5, 0, 0.5) (one valley, 0.14 eV lower) and further off at other points. Here k is in the reciprocal axes of the conventional cell. Valleys with a barrier of under 15 meV between them count as one.", "The highest power factor is sought among the dopings of 10¹⁷ to 10²¹ per cm³ that give the coefficient the carriers' own sign, and leave the Fermi level within 0.5 eV of the gap. At 300, 600 and 900 K it is still rising at one of those limits."]}, "run_times": {"this_property": ["r²SCAN+SOC single point with band energies, 6 runs (20 atoms, 54 k-points): from 17 s (bands at 8 k-points) to 60 s (bands at 77 k-points) on 16 vCPUs, summing to 3.0 min.", "Gaussian-process model of a hybrid's correction to the bands, 3 runs: 1 to 2 s each on 4 vCPUs (AMD EPYC), summing to 4 s.", "HSE06+SOC single point with band energies, 2 runs (20 atoms, 24 k-points, light settings): 5.5 min (bands at 12 k-points) and 29 min (bands at 18 k-points) on 16 vCPUs.", "BoltzTraP2, band interpolation and Boltzmann transport (20 atoms, 21 bands, 120 irreducible k-points): 7 s on 4 vCPUs (AMD EPYC).", "BoltzTraP2, band interpolation and search for valleys (20 atoms, 21 bands, 120 irreducible k-points): 2 s on 4 vCPUs (AMD EPYC).", "Together these used 10 vCPU-hours."]}}